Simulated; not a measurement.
{"formula": "La2Rh3Au4", "space_group": "Fmmm", "property": "magnetic moments under pressure", "method": {"name": "r²SCAN, from cells of slightly less and more volume with the shape and atoms relaxed, at 0 K", "program": "dft", "known_error": "In our tests of r²SCAN on three strongly magnetic metals, the net moment's fall with pressure was within 12% of the measured one in two of them, but three times too small in YFe₂, and in 29 crystals whose d ln m/d ln V was 1 or more, another meta-GGA found no magnetic order in half, and typically differed by a factor of two in the rest."}, "notes": ["The values leave out spin–orbit coupling.", "The remaining notes are on the crystal's structure and ground state.", "The magnetic orders were compared without spin–orbit coupling, which is strong on Rh, and can change which is lowest.", "r²SCAN can give a metal moments that are too large, or that the real one lacks, and can choose the wrong order."], "caution": "Some of these results are doubtful; see the notes after them.", "structure": {"cell": {"a": 5.435, "b": 9.311, "c": 13.928}, "sites": [["La", "8i", 0, 0, 0.3745], ["Rh", "4a", 0, 0, 0], ["Rh", "8e", 0.25, 0.25, 0], ["Au", "16m", 0, 0.1625, 0.1686]], "relaxed_in": "r²SCAN", "starting_structure": "a guess, made by putting other elements into another crystal's structure, and relaxing or resizing it with learned potentials"}, "values": {"log_moment_slope_with_log_volume": 2.81, "hydrostatic_bulk_modulus_GPa": 124}, "ground_state": {"method": "r²SCAN", "program": "dft", "energy_above_hull_meV_per_atom": 0, "magnetic_order": "ferromagnetic", "kind_of_order_is_decided_in_this_method": false}, "notes_on_the_results": {"notes": ["With 2% less and more volume (steps of 0.02 in ln V), and the shape and atoms relaxed, in the same magnetic order, the pressure changes by +2.60 and −2.35 GPa, which is a bulk modulus of 124 GPa. Each 1% of volume changes a by 0.38%, b by 0.22% and c by 0.41%.", "The integral of the spin density's size, which is 0.21 μB per atom, changes by −5.94% when squeezed and by +5.28% when stretched, so d ln m/d ln V is 2.81. The net moment changes by −0.075 and +0.067 μB per formula unit.", "In this method a strain lowers the structure's energy, so it is mechanically unstable, and these results are for it with its symmetry kept.", "The remaining notes are on the crystal's structure and ground state.", "The magnetic order is undecided, since the lowest states are too close to rank with confidence."]}, "run_times": {"this_property": ["r²SCAN relaxation in a fixed cell, 8 runs (9 atoms, 600 k-points, spin-polarised): from 29 s (2 steps) to 59 s (4 steps) on 16 vCPUs, summing to 5.2 min."]}}